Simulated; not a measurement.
{"formula": "Sc4Ir3Ag", "space_group": "R-3m", "property": "orbital make-up of the electronic states", "method": {"name": "r²SCAN, with Löwdin's projections of the states", "program": "our DFT code", "known_error": "In our tests on 61 crystals, our DFT code and VASP agreed within 0.05 eV on a centre and 1 point on a share nine times in ten, but another choice of orbitals often changes a share by 10 to 60% of itself, and typically moves a centre by 0.1 eV, or by 0.3 for an early metal's d and 0.7 for a metal's p."}, "notes": ["Our DFT code projects the states on free atoms' orbitals, made orthogonal by Löwdin's method, and our own script averages over energy, so counts and shares are approximate.", "A shell's centre is the mean energy of the middle 80% of its filled states, over all its element's atoms, and its marks are the means around their 10% and 90% points. Its count includes its share of the bonds, so a formally empty shell has one too.", "Energies are from the Fermi level, and states are counted down to −12 eV, or −17 for Sc 3d. A shell may have gaps between its marks, so its centre is a mean and needn't be a level. Weight in a distant band can pull a mark far out, and the centre too.", "Densities of states are of both spins, and are converged to about 5%, except beside narrow peaks and in dips. Those at the Fermi level are averaged over about 0.1 eV, so beside a steep edge they take in its tail.", "The rest of the states lies in shells that aren't named, such as most elements' outer s, or in no orbital, as between the atoms. Most metals' empty p shells aren't projected on, so their neighbours' counts and shares take in part of that weight.", "The d shell of Sc is wide enough to take in part of the neighbours' states, so its weight in the filled states and at the Fermi level can be too high.", "These states are calculated without spin–orbit coupling, which would split Ir 5d."], "values": {"filled_shells": {"Sc 3d": {"electrons_per_atom": 1.9, "centre_eV": -2.64, "lower_mark_eV": -4.9, "upper_mark_eV": -0.5}, "Ir 5d": {"electrons_per_atom": 8.1, "centre_eV": -2.87, "lower_mark_eV": -4.2, "upper_mark_eV": -1.6}, "Ag 4d": {"electrons_per_atom": 9.7, "centre_eV": -5.66, "lower_mark_eV": -5.9, "upper_mark_eV": -4.5}}, "states_at_the_fermi_level_per_eV_per_atom": 0.53, "mean_states_per_eV_per_atom_in_ranges_from_the_fermi_level": {"−1.5 to 0 eV": 0.43, "−0.3 to 0 eV": 0.5, "0 to 0.3 eV": 0.45, "0 to 1.5 eV": 0.59}, "shares_at_the_fermi_level_percent": {"Sc 3d": 47, "Ir 5d": 18, "Ag 4d": 3, "the rest": 32}, "states_at_the_fermi_level_per_eV_per_atom_of_its_element": {"Sc 3d": 0.5, "Ir 5d": 0.25, "Ag 4d": 0.14}}, "structure": {"cell": {"a": 4.597, "c": 22.624}, "sites": [["Sc", "6c", 0, 0, 0.1219], ["Sc", "6c", 0, 0, 0.3727], ["Ir", "3a", 0, 0, 0], ["Ir", "6c", 0, 0, 0.25], ["Ag", "3b", 0, 0, 0.5]], "relaxed_in": "r²SCAN", "starting_structure": "a calculated one from the Alexandria database"}, "ground_state": {"method": "r²SCAN", "program": "our DFT code", "energy_above_hull_meV_per_atom": 18, "magnetic_order": "none"}, "notes_on_the_results": {"notes": ["Within 1.5 eV of the Fermi level the density of states, per eV and atom and averaged over about 0.1 eV, is highest (1.13) at the upper end of that range. Within 1.5 eV of the Fermi level it is lowest (0.27) at −0.55 eV.", "The remaining notes are on the crystal's structure and ground state.", "The crystal lies 18 meV per atom above another structure of this formula, one built by analogy with a form of Sc₄OsIr₃, in space group P4/mmm."]}, "run_times": {"this_property": ["Our DFT code, r²SCAN single point with density of states (8 atoms, 9×9×9 k-mesh, 17×17×17 k-mesh for the density of states): 26 s on 16 vCPUs (AMD EPYC)."]}}